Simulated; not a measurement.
{"what": "Decomposition of Ni(tmeda)Cl2 in the gas", "formula": "NiC6H16N2Cl2", "abbreviations": {"tmeda": "tetramethylethylenediamine, C6H16N2"}, "about": "The first step by which one uncharged molecule falls into two, in the gas, which competes with atomic layer deposition. Routes of several steps, chains of radicals, reactions between molecules and those on surfaces weren't searched, and any of them can be far faster. The molecule is a precursor, a co-reactant or a possible by-product of a cycle that deposits a conductor, and may never have been made. Formulas show which atoms are joined, and no multiple bonds.", "method": {"program": "The DFT code, in Gaussian basis sets, with all electrons and scalar relativity (X2C), but for the values that are marked as in plane waves.", "search": "The learned potential OrbMol-v2 searched each species' shapes, conformers and spins. It also ranked the breaking of every bond outside a ring, and the usual eliminations, in which an atom or group moves through a ring of up to six to another that then leaves. It sought the saddles of up to six with low products. DFT followed the loss of each ligand from a metal, and what the potential found likeliest of the rest. Retro-ene steps, those that break two bonds of a ring, and most within one alkyl group weren't searched.", "structures": "The lowest few forms of each low spin, and the saddles, were relaxed in PBE0-D3(BJ), which also gave the harmonic vibrations. That used x2c-TZVPPall on C and H, and the energies' basis on other atoms.", "energies": "Single points on those structures, each with a search for lower electronic states, in x2c-TZVPPall (quadruple zeta from K on) with added diffuse functions, and with no counterpoise correction. Open shells are unrestricted, and so is a singlet where that lowers it. Each species has the spin that is lowest in ωB97M-V, which is the main method, and a saddle has the molecule's. ωB97M(2) is a double hybrid, which can fail badly for a partly filled d shell.", "CCSD(T)": "On restricted Hartree–Fock orbitals, in x2c-TZVPPall, plus MP2's change on going to x2c-QZVPPall with added diffuse functions. Hf to Hg instead have cc-pwCVTZ-PP and cc-pwCVQZ-PP, with core potentials. The valence is correlated, with any shells just under it. It isn't extrapolated to a complete basis.", "plane_waves": "Four functionals that are used on metals' surfaces are shown for comparison, and enter no rate. They are PAW single points on the same structures and spins, with 10 Å or more between periodic images, and cutoffs centred on 510 or 570 eV. RPBE has no dispersion, and optB88-vdW is close kin to rev-vdW-DF2, so their agreement shows little.", "thermal_terms": "An ideal gas of rigid rotors with unscaled harmonic vibrations, in one conformer. The entropy of modes under about 100 cm⁻¹ is damped by Grimme's formula. All the methods share these terms, and the spin–orbit shift.", "charges_and_bond_orders": "Intrinsic charges come from the DFT code's own form of intrinsic atomic orbitals, and bond orders are Wiberg–Mayer indices in similar orbitals.", "rates": "A channel with a saddle has transition-state theory's rate, with no tunnelling. One without is a rough ceiling, as no path was calculated: the equilibrium constant, times the rate at which its products would rejoin at every collision of hard spheres 5 Å across. That ceiling and kT/h cap every channel. A barrier to rejoining, a change of spin or the need to line up can make the real rate lower by powers of ten. Each is then slowed to 100 Pa of N2 by Lindemann and Hinshelwood's formula, with strong collisions and harmonic states. They're forward rates alone, and an error of 10 kJ/mol changes one 8-fold at 300 °C. The shared entropies' error can be tenfold too, and isn't in the spread."}, "check_against_measurements": "On 25 measured binding enthalpies of neutral ligands (mostly CO on transition metals, and amines and ethers on group 13), ωB97M-V is off by a mean of 13 kJ/mol (12%), and misses the marks that were set beforehand. A check on 9 measured activation energies (of β-hydride elimination from alkyls of B, Al and Ga, and of the decay of SiH4, Si2H6 and GeH4) missed its marks, as only 5 gave a saddle in PBE0. With ωB97M-V added for such saddles, 9 of the same cases give one, and ωB97M-V is off by a mean of 10 kJ/mol (6.3%), and most on Si2H6, whose saddle lies under its products. Its changes between like molecules are 83% off, and too few are clear for a verdict. On 30 measured transition metals' bond enthalpies (nearly all to F, Cl or methyl, and none of them to Zr or Hf), ωB97M-V is off by a mean of 18 kJ/mol (4.8%), and passes the marks that were set beforehand. Those had too few cases like this molecule's fastest channel to check it. Against 5 measured rates of silanes' and aluminium alkyls' eliminations at high pressure, the rates were off by a mean factor of 18.1 in ωB97M-V, 19.8 in PBE0-D3(BJ) and 86.0 in r²SCAN-D4. As free-energy barriers, in ωB97M-V, 8 differences between them of over 0.2 eV (0.68 on average) were 29% off, and 100% had the right sign. So ωB97M-V missed our pass mark (tenfold, with differences under 50% off and 85% right in sign). No transition metal's rate was checked, nor the slowing at low pressure.", "searched": {"starts_of_the_molecule": 58, "channels_ranked_by_the_learned_potential": 8, "saddles_sought": 1, "saddles_that_it_found": 1}, "doubts": ["Some of these results are doubtful; see the notes after them."], "channels": [{"reaction": "Ni(tmeda)Cl2 → NiCl2 + tmeda", "how": "a ligand leaves the metal", "products_less_the_molecule": {"enthalpy_at_298_K_kJ_per_mol": {"ωB97M-V": 231.9, "PBE0-D3(BJ)": 224.5, "r²SCAN-D4": 223.9, "ωB97M(2)": 241.2, "CCSD(T)": 258.0}, "agreement": "They agree on its sign, and span 34 kJ/mol, or 15% of ωB97M-V's.", "the_same_in_plane_waves": {"rev-vdW-DF2": 178.7, "r²SCAN+rVV10": 228.8, "optB88-vdW": 187.1, "RPBE": 112.2}, "spin–orbit_shift_within_those_kJ_per_mol (only degenerate radicals' and atoms' first-order lowering)": -0.2, "PBE0-D3(BJ)_entropy_at_298_K_and_1_bar_J_per_mol_K": 181}, "ceiling_on_the_forward_rate_at_300_°C": {"log10_per_s_in_100_Pa_of_N2": {"ωB97M-V": -2.2, "PBE0-D3(BJ)": -1.5, "r²SCAN-D4": -1.4, "ωB97M(2)": -3.0, "CCSD(T)": -4.6}, "in_ωB97M-V": {"at_high_pressure": {"log10_per_s": -2.2, "Arrhenius_energy_kJ_per_mol": 226, "log10_of_the_prefactor_per_s": 18.4}, "log10_of_the_share_of_10_Pa_of_this_reactant_that_this_step_alone_would_split_at_equilibrium": -3.9}}}, {"reaction": "Ni(tmeda)Cl2 → Ni(CH3N(CH2)CH2CH2N(CH3)CH3)Cl + HCl", "how": "H moves from C to Cl, in a form in which a ligand has partly or wholly let go of the metal", "products_less_the_molecule": {"enthalpy_at_298_K_kJ_per_mol": {"ωB97M-V": 243.8, "PBE0-D3(BJ)": 238.4, "r²SCAN-D4": 230.5, "ωB97M(2)": 224.1, "CCSD(T)": 239.1}, "agreement": "They agree on its sign, and span 20 kJ/mol, or 8% of ωB97M-V's.", "the_same_in_plane_waves": {"rev-vdW-DF2": 189.9, "r²SCAN+rVV10": 232.8, "optB88-vdW": 199.8, "RPBE": 163.8}, "PBE0-D3(BJ)_entropy_at_298_K_and_1_bar_J_per_mol_K": 152}, "saddle": {"notes": "It's the lowest of 16 tries with the learned potential, refined in PBE0-D3(BJ). Only the potential's own saddle, which lies close by, was followed downhill to both sides. At the saddle these bonds of the molecule are already open: Ni–Cl (3.28 Å). So it may join an isomer of the molecule to a complex of the products. The opening's own barrier wasn't calculated, which makes the rate a ceiling for this route, and another molecule's saddle may be of another kind. In ωB97M-V's enthalpy it lies below the separate products.", "over_the_molecule": {"enthalpy_at_298_K_kJ_per_mol": {"ωB97M-V": 220.7, "PBE0-D3(BJ)": 200.1, "r²SCAN-D4": 188.4, "ωB97M(2)": 206.5, "CCSD(T)": 214.1}, "agreement": "They agree on its sign, and span 32 kJ/mol, or 15% of ωB97M-V's.", "the_same_in_plane_waves": {"rev-vdW-DF2": 155.5, "r²SCAN+rVV10": 189.1, "optB88-vdW": 165.1, "RPBE": 153.0}, "PBE0-D3(BJ)_entropy_at_298_K_and_1_bar_J_per_mol_K": 1}, "in_PBE0-D3(BJ)": {"imaginary_wavenumber_cm⁻¹": 219, "breaking": [{"bond": "C–H", "length_Å": 1.618, "PBE0_order": 0.32}, {"bond": "Ni–Cl", "length_Å": 3.282, "PBE0_order": 0.07}], "forming": [{"bond": "Cl–H", "length_Å": 1.451, "PBE0_order": 0.58}], "atoms_Å": "Ni 0.000 0.000 0.000; C 1.948 -0.393 -0.500; H 1.778 -0.186 1.097; H 2.719 -1.125 -0.251; H 2.415 0.523 -0.858; N 0.993 -0.897 -1.489; C 1.152 -0.407 -2.847; H 0.292 -0.703 -3.449; H 2.066 -0.800 -3.307; H 1.204 0.681 -2.834; C 0.807 -2.340 -1.420; H 1.732 -2.863 -1.699; H 0.043 -2.616 -2.150; C 0.399 -2.763 -0.020; H 1.249 -2.690 0.659; H 0.067 -3.809 -0.029; N -0.648 -1.882 0.504; C -0.821 -2.072 1.946; H -1.565 -1.363 2.307; H 0.120 -1.877 2.457; H -1.161 -3.092 2.162; C -1.929 -2.101 -0.173; H -2.658 -1.393 0.216; H -1.831 -1.924 -1.243; H -2.282 -3.126 -0.006; Cl -1.583 1.411 0.287; Cl 2.116 -0.126 2.506"}}, "ceiling_on_the_forward_rate_at_300_°C": {"log10_per_s_in_100_Pa_of_N2": {"ωB97M-V": -7.2, "PBE0-D3(BJ)": -5.3, "r²SCAN-D4": -4.2, "ωB97M(2)": -5.9, "CCSD(T)": -6.6}, "in_ωB97M-V": {"at_high_pressure": {"log10_per_s": -7.2, "Arrhenius_energy_kJ_per_mol": 222, "log10_of_the_prefactor_per_s": 13.1}, "log10_of_the_share_of_10_Pa_of_this_reactant_that_this_step_alone_would_split_at_equilibrium": -5.1}}}, {"reaction": "Ni(tmeda)Cl2 → Ni(tmeda)Cl + Cl", "how": "a ligand leaves the metal", "products_less_the_molecule": {"enthalpy_at_298_K_kJ_per_mol": {"ωB97M-V": 360.5, "PBE0-D3(BJ)": 360.4, "r²SCAN-D4": 370.8, "ωB97M(2)": 314.5, "CCSD(T)": 342.7}, "agreement": "They agree on its sign, and span 56 kJ/mol, or 16% of ωB97M-V's.", "the_same_in_plane_waves": {"rev-vdW-DF2": 311.7, "r²SCAN+rVV10": 373.0, "optB88-vdW": 313.8, "RPBE": 286.6}, "spin–orbit_shift_within_those_kJ_per_mol (only degenerate radicals' and atoms' first-order lowering)": -3.7, "PBE0-D3(BJ)_entropy_at_298_K_and_1_bar_J_per_mol_K": 143}, "ceiling_on_the_forward_rate_at_300_°C": {"log10_per_s_in_100_Pa_of_N2": {"ωB97M-V": -15.6, "PBE0-D3(BJ)": -15.6, "r²SCAN-D4": -16.6, "ωB97M(2)": -11.4, "CCSD(T)": -14.0}, "in_ωB97M-V": {"at_high_pressure": {"log10_per_s": -15.6, "Arrhenius_energy_kJ_per_mol": 358, "log10_of_the_prefactor_per_s": 17.0}, "log10_of_the_share_of_10_Pa_of_this_reactant_that_this_step_alone_would_split_at_equilibrium": -10.7}}}], "these_channels_together": {"conditions": "10 Pa of the vapour in 100 Pa of N2. In ωB97M-V at 300 °C the fastest is Ni(tmeda)Cl2 → NiCl2 + tmeda, which has only a ceiling. It's for single molecules, with no oligomer counted.", "fastest_of_them_at_300_°C": "the same in every method", "log10_of_the_ceiling_on_the_forward_rate_per_s": {"100 °C": {"ωB97M-V": -13.3, "PBE0-D3(BJ)": -12.3, "r²SCAN-D4": -12.2, "ωB97M(2)": -14.6, "CCSD(T)": -16.7}, "200 °C": {"ωB97M-V": -6.5, "PBE0-D3(BJ)": -5.7, "r²SCAN-D4": -5.7, "ωB97M(2)": -7.6, "CCSD(T)": -9.4}, "300 °C": {"ωB97M-V": -2.2, "PBE0-D3(BJ)": -1.5, "r²SCAN-D4": -1.4, "ωB97M(2)": -3.0, "CCSD(T)": -4.5}, "400 °C": {"ωB97M-V": 0.9, "PBE0-D3(BJ)": 1.4, "r²SCAN-D4": 1.5, "ωB97M(2)": 0.2, "CCSD(T)": -1.2}}, "spread_across_methods_in_powers_of_ten": {"100 °C": 4.5, "200 °C": 3.7, "300 °C": 3.1, "400 °C": 2.6}, "°C_at_which_the_ceiling_on_the_forward_rate_reaches_0.01_per_s": {"ωB97M-V": 305, "PBE0-D3(BJ)": 285, "r²SCAN-D4": 285, "ωB97M(2)": 330, "CCSD(T)": 370}, "°C_at_which_Ni(tmeda)Cl2 → NiCl2 + tmeda_alone_would_split_1%_of_10_Pa_of_its_reactant_at_equilibrium": {"ωB97M-V": 430, "PBE0-D3(BJ)": 405, "r²SCAN-D4": 405, "ωB97M(2)": 460, "CCSD(T)": 510}}, "species": [{"species": "Ni(tmeda)Cl2", "spin_in_ωB97M-V": "triplet", "spins_relaxed_in_DFT": ["singlet", "triplet"], "other_low_spins'_electronic_energies_over_it_kJ_per_mol": {"broken-symmetry singlet": {"ωB97M-V": 70.3, "PBE0-D3(BJ)": 69.0, "r²SCAN-D4": 56.1, "ωB97M(2)": 19.8}}, "in_PBE0-D3(BJ)": {"ligands": [{"ligand": "tmeda", "count": 1, "distances_Å": {"Ni–N": [2.087, 2.088]}, "summed_bond_order": 0.54, "intrinsic_charge_e": 0.27}, {"ligand": "Cl", "count": 2, "distances_Å": {"Ni–Cl": [2.202]}, "summed_bond_order": 0.42, "intrinsic_charge_e": -0.72}], "centre's_charge_e": {"intrinsic": 1.17, "Bader": 1.11}, "dipole_moment_D": 7.77, "highest_filled_level_eV": -6.9, "orbital_gap_eV": 5.13, "zero_point_energy_kJ_per_mol": 604.5, "entropy_at_298_K_J_per_mol_K": 502, "atoms_Å": "Ni 0.000 0.000 0.000; C 2.757 -0.778 -0.786; H 2.805 -1.248 0.193; H 3.448 -1.276 -1.476; H 3.054 0.260 -0.655; N 1.392 -0.826 -1.319; C 1.369 -0.168 -2.628; H 0.352 -0.153 -3.012; H 2.035 -0.685 -3.330; H 1.705 0.862 -2.516; C 0.926 -2.214 -1.440; H 1.711 -2.849 -1.869; H 0.085 -2.219 -2.134; C 0.494 -2.753 -0.095; H 1.325 -2.712 0.611; H 0.190 -3.803 -0.186; N -0.600 -1.945 0.463; C -0.705 -2.163 1.908; H -1.511 -1.548 2.304; H 0.221 -1.861 2.391; H -0.923 -3.217 2.123; C -1.878 -2.294 -0.165; H -2.658 -1.644 0.225; H -1.837 -2.132 -1.239; H -2.129 -3.340 0.047; Cl -1.585 0.761 -1.325; Cl 1.192 0.608 1.747"}}, {"species": "NiCl2", "spin_in_ωB97M-V": "triplet", "spins_relaxed_in_DFT": ["singlet", "triplet"], "other_low_spins'_electronic_energies_over_it_kJ_per_mol": {"broken-symmetry singlet": {"ωB97M-V": 66.2, "PBE0-D3(BJ)": 56.2, "r²SCAN-D4": 55.9, "ωB97M(2)": 49.9}}, "in_PBE0-D3(BJ)": {"ligands": [{"ligand": "Cl", "count": 2, "distances_Å": {"Ni–Cl": [2.054]}, "summed_bond_order": 0.73, "intrinsic_charge_e": -0.55}], "centre's_charge_e": {"intrinsic": 1.11, "Bader": 1.05}, "atoms_Å": "Ni 0.000 0.000 0.000; Cl 0.417 1.749 0.992; Cl -0.417 -1.749 -0.992"}}, {"species": "tmeda", "spin_in_ωB97M-V": "singlet", "in_PBE0-D3(BJ)": {"bond_lengths_Å": {"C–H": [1.09, 1.11], "C–N": [1.44], "C–C": [1.52]}, "atoms_Å": "C 0.000 0.000 0.000; H -0.021 0.986 -0.466; H 1.053 -0.241 0.235; H -0.374 -0.721 -0.727; N -0.846 0.006 1.168; C -0.493 1.071 2.072; H -0.558 2.032 1.558; H -1.186 1.090 2.915; H 0.531 0.969 2.477; C -0.865 -1.262 1.859; H 0.122 -1.498 2.304; H -1.560 -1.169 2.699; C -1.255 -2.452 1.000; H -0.426 -2.716 0.336; H -1.383 -3.313 1.686; N -2.425 -2.250 0.178; C -3.584 -1.845 0.934; H -3.871 -2.582 1.706; H -3.398 -0.884 1.413; H -4.431 -1.722 0.257; C -2.694 -3.422 -0.617; H -3.532 -3.230 -1.290; H -1.821 -3.671 -1.223; H -2.945 -4.308 -0.004"}}, {"species": "Ni(tmeda)Cl", "spin_in_ωB97M-V": "doublet", "spins_relaxed_in_DFT": ["doublet"], "in_PBE0-D3(BJ)": {"ligands": [{"ligand": "tmeda", "count": 1, "distances_Å": {"Ni–N": [2.035, 2.071]}, "summed_bond_order": 0.44, "intrinsic_charge_e": 0.2}, {"ligand": "Cl", "count": 1, "distances_Å": {"Ni–Cl": [2.119]}, "summed_bond_order": 0.51, "intrinsic_charge_e": -0.7}], "centre's_charge_e": {"intrinsic": 0.5, "Bader": 0.56}, "atoms_Å": "Ni 0.000 0.000 0.000; C 0.212 2.852 0.157; H -0.631 2.758 0.841; H 0.241 3.872 -0.253; H 1.123 2.672 0.726; N 0.070 1.861 -0.907; C -1.162 2.112 -1.646; H -2.005 2.033 -0.961; H -1.285 1.354 -2.420; H -1.160 3.108 -2.111; C 1.237 1.838 -1.786; H 0.933 1.390 -2.734; H 1.599 2.850 -2.012; C 2.344 1.018 -1.158; H 3.201 0.944 -1.842; H 2.698 1.508 -0.249; N 1.854 -0.313 -0.778; C 2.757 -0.925 0.195; H 3.765 -1.059 -0.224; H 2.817 -0.299 1.084; H 2.365 -1.898 0.488; C 1.747 -1.186 -1.948; H 1.351 -2.151 -1.639; H 2.730 -1.334 -2.419; H 1.061 -0.762 -2.678; Cl -1.709 -0.529 1.137"}}, {"species": "Cl", "spin_in_ωB97M-V": "doublet"}, {"species": "Ni(CH3N(CH2)CH2CH2N(CH3)CH3)Cl", "spin_in_ωB97M-V": "triplet", "spins_relaxed_in_DFT": ["singlet", "triplet"], "other_low_spins'_electronic_energies_over_it_kJ_per_mol": {"singlet": {"ωB97M-V": 10.6, "PBE0-D3(BJ)": 14.5, "r²SCAN-D4": -4.4, "ωB97M(2)": -71.9}}, "in_PBE0-D3(BJ)": {"ligands": [{"ligand": "CH3N(CH2)CH2CH2N(CH3)CH3", "count": 1, "distances_Å": {"Ni–C": [1.949], "Ni–N": [2.048, 2.073]}, "summed_bond_order": 1.06, "intrinsic_charge_e": -0.3}, {"ligand": "Cl", "count": 1, "distances_Å": {"Ni–Cl": [2.162]}, "summed_bond_order": 0.47, "intrinsic_charge_e": -0.7}], "centre's_charge_e": {"intrinsic": 1.0, "Bader": 0.9}, "atoms_Å": "Ni 0.000 0.000 0.000; C 1.316 -0.944 -1.084; H 2.381 -0.731 -1.190; H 0.927 -1.392 -1.997; N 0.998 -1.787 0.074; C 0.485 -3.112 -0.203; H 0.085 -3.557 0.711; H -0.322 -3.043 -0.932; H 1.266 -3.769 -0.608; C 1.993 -1.773 1.128; H 1.586 -2.316 1.985; H 2.908 -2.299 0.815; C 2.362 -0.352 1.516; H 2.993 0.088 0.744; H 2.939 -0.359 2.450; N 1.174 0.493 1.636; C 0.418 0.196 2.852; H 1.015 0.416 3.747; H 0.128 -0.853 2.866; H -0.491 0.796 2.857; C 1.529 1.909 1.606; H 0.616 2.502 1.634; H 2.057 2.130 0.679; H 2.166 2.178 2.458; Cl -1.811 1.153 0.256"}}, {"species": "HCl", "spin_in_ωB97M-V": "singlet", "in_PBE0-D3(BJ)": {"bond_lengths_Å": {"Cl–H": [1.28]}, "atoms_Å": "Cl 0.000 0.000 0.000; H -1.251 0.157 -0.211"}}], "relaxed_again_in_plane_waves": {"method": "From the same search, relaxed in rev-vdW-DF2 with the spin held, and with vibrations by finite differences. Its entropy is harmonic, at 1 bar, with softer modes raised to 50 cm⁻¹.", "species": [{"species": "Ni(tmeda)Cl2", "in_rev-vdW-DF2": {"spin": "singlet", "entropy_at_298_K_J_per_mol_K": 482, "wavenumbers_cm⁻¹_(imaginary_as_negative)": "49 64 147 191 198 200 221 228 240 247 261 286 289 292 294 364 373 390 404 436 446 477 494 589 753 791 927 937 970 978 989 1029 1041 1075 1080 1105 1149 1173 1192 1223 1228 1260 1267 1328 1366 1376 1376 1404 1409 1417 1418 1434 1438 1439 1444 1450 1451 1464 1465 2906 2907 2913 2914 2922 2930 2990 3009 3021 3021 3022 3023 3061 3061 3071 3072"}, "other_low_spins'_electronic_energies_over_it_kJ_per_mol": {"triplet": {"rev-vdW-DF2": 11.1, "r²SCAN+rVV10": -52.8, "optB88-vdW": 5.1, "RPBE": -17.2}}, "the_singlet_was_relaxed_as_a_closed_shell_and_its_energy_has_opposed_spins_in": ["r²SCAN+rVV10"]}]}, "notes_on_the_results": {"doubts": ["ωB97M-V's energy of Ni(tmeda)Cl2 → NiCl2 + tmeda is 26 kJ/mol below CCSD(T)'s 269 (both electronic), so the main value is unsure.", "The energy of Ni(tmeda)Cl2 → Ni(tmeda)Cl + Cl by ωB97M(2) lies 46 kJ/mol outside the other functionals' 369 to 379 (all electronic). Either side may be wrong.", "The DFT code warned of NiCl2 in CCSD(T) (reference not lowest), so that method's value is less sure.", "The DFT code warned of Ni(CH3N(CH2)CH2CH2N(CH3)CH3)Cl in CCSD(T) (large singles), so that method's value is less sure.", "The methods disagree on the spin of Ni(CH3N(CH2)CH2CH2N(CH3)CH3)Cl: the singlet is lower in r²SCAN-D4 and ωB97M(2). Every value is for the triplet."]}, "run_times": ["search over shapes, conformers and spins, with the learned potential OrbMol-v2, 3 runs (25 to 27 atoms): 126 to 173 s each on 16 vCPUs (AMD EPYC).", "rev-vdW-DF2 relaxations and vibrations in plane waves, in the DFT code (27 atoms): 1,430 s on 16 vCPUs (AMD EPYC).", "single points in four functionals in plane waves, in the DFT code, 7 runs (25 to 27 atoms): 87 to 206 s each on 16 vCPUs (AMD EPYC).", "PBE0-D3(BJ) relaxations and vibrations, in the DFT code, 3 runs (25 to 27 atoms): 437 to 1,056 s each on 16 vCPUs (AMD EPYC).", "single points in four functionals, with PBE0's charges and bond orders, in the DFT code, 6 runs (25 to 27 atoms): 273 to 711 s each on 16 vCPUs (AMD EPYC).", "survey of the ways to fall apart, with the learned potential OrbMol-v2 (27 atoms): 59 s on 16 vCPUs (AMD EPYC).", "CCSD(T) in a triple-zeta basis, and MP2 in a quadruple-zeta one, in the DFT code, 4 runs (25 to 27 atoms): 119 to 222 s each on one H200.", "search over shapes, conformers and spins, with the learned potential OrbMol-v2, 3 runs (2 to 24 atoms): 6 to 73 s each on 4 vCPUs (AMD EPYC, Intel Xeon).", "PBE0-D3(BJ) relaxations and vibrations, in the DFT code, 3 runs (1 to 3 atoms): 5 to 1,039 s each on 4 vCPUs (AMD EPYC).", "single points in four functionals, with PBE0's charges and bond orders, in the DFT code, 4 runs (1 to 3 atoms): 4 to 109 s each on 4 vCPUs (AMD EPYC).", "CCSD(T) in a triple-zeta basis, and MP2 in a quadruple-zeta one, in the DFT code, 4 runs (1 to 3 atoms): 3 to 240 s each on 4 vCPUs (AMD EPYC, Intel Xeon).", "single points in four functionals in plane waves, in the DFT code, 4 runs (1 to 24 atoms): 42 to 276 s each on 8 vCPUs (AMD EPYC).", "PBE0-D3(BJ) relaxations and vibrations, in the DFT code (24 atoms): 111 s on 8 vCPUs (AMD EPYC).", "single points in four functionals, with PBE0's charges and bond orders, in the DFT code (24 atoms): 90 s on 8 vCPUs (AMD EPYC).", "CCSD(T) in a triple-zeta basis, and MP2 in a quadruple-zeta one, in the DFT code (24 atoms): 190 s on 32 vCPUs (AMD EPYC).", "search for a saddle point, with the learned potential OrbMol-v2 (27 atoms): 277 s on 16 vCPUs (AMD EPYC).", "PBE0-D3(BJ) saddle search and vibrations, in the DFT code (27 atoms): 313 s on 16 vCPUs (AMD EPYC)."]}